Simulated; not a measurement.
{"formula": "TlSrCl3", "space_group": "Cmcm", "property": "Bader charges", "method": {"name": "r²SCAN+rVV10, with Bader's analysis of the density", "program": "our DFT code", "known_error": "In our tests on over 100 crystals, our DFT code's and VASP's mean charges of an element differed by 0.01 e in the median, and by about 0.3 e at most, in perchlorates, where our DFT code's match a calculation with all the electrons."}, "notes": ["A Bader charge is not an oxidation state: in a salt it's usually smaller, and in an alloy it also counts how the atoms share the space.", "Our own script averages the atoms' charges, and gives any maximum of the density on a bond between two like atoms of a non-metal or metalloid to those atoms.", "The values leave out spin–orbit coupling.", "The remaining notes are on the crystal's structure and ground state.", "Without spin–orbit coupling, the gap in r²SCAN+rVV10 of a halide of Tl or Pb is typically about 10% too narrow.", "With spin–orbit coupling a gap in r²SCAN+rVV10 is usually too narrow, so it needn't be nearer the real one than the gap without."], "values": {"mean_charges_e": {"Tl": 0.76, "Sr": 1.62, "Cl": -0.79}, "mean_basin_volumes_Å3": {"Tl": 30.9, "Sr": 18.5, "Cl": 33.9}}, "structure": {"cell": {"a": 4.273, "b": 13.341, "c": 10.609}, "sites": [["Tl", "4c", 0, 0.2522, 0.25], ["Sr", "4a", 0, 0, 0], ["Cl", "4c", 0, 0.9229, 0.25], ["Cl", "8f", 0, 0.3605, 0.5525]], "relaxed_in": "r²SCAN+rVV10", "starting_structure": "a calculated one, made by putting other elements into a structure from the Materials Project or the Crystallography Open Database and relaxing it with the learned potential PET-OMat"}, "ground_state": {"method": "r²SCAN+rVV10", "program": "our DFT code", "energy_above_hull_meV_per_atom": 44, "magnetic_order": "none"}, "run_times": {"this_property": ["Our DFT code, r²SCAN+rVV10 single point with Bader charges (10 atoms, 144 k-points): 26 s on 4 vCPUs (Intel Xeon)."]}}